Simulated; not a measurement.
{"formula": "Tl4WO5", "space_group": "I4/m", "property": "electric field gradients and quadrupole couplings", "method": {"name": "r²SCAN", "program": "dft", "known_error": "In our tests on 74 crystals, 83 quadrupole couplings of various elements lay typically 10% from the measured ones, and within 25% four times in five, though small ones can be far off."}, "notes": ["The gradients are for atoms at rest. Vzz is the tensor's principal value of largest size. A coupling is the size of eQVzz/h, for the isotope's tabulated quadrupole moment Q (Stone, IAEA, INDC(NDS)-0833, 2021). A site's number counts its element's sites in the structure's order.", "Spin–orbit coupling is left out, which can move the gradients at and beside Tl and W. In our tests it moved some heavy elements' by next to nothing, and Bi's in Bi₂Se₃ by over half.", "We haven't compared a gradient at Tl and W with measurement, so the known error doesn't cover it.", "The remaining notes are on the crystal's structure and ground state.", "The gap in r²SCAN is typically 20 to 30% too narrow, by our tests.", "With spin–orbit coupling a gap in r²SCAN is usually too narrow, so it needn't be nearer the real one than the gap without."], "caution": "Some of these results are doubtful; see the notes after them.", "structure": {"cell": {"a": 9.654, "c": 3.894}, "sites": [["Tl", "8h", 0.2007, 0.4091, 0], ["W", "2a", 0, 0, 0], ["O", "2b", 0, 0, 0.5], ["O", "8h", 0.1427, 0.8616, 0]], "relaxed_in": "r²SCAN", "starting_structure": "a calculated one from the Alexandria database"}, "values": {"sites": {"Tl": {"Vzz_1e21_V_per_m2": 8.72, "asymmetry": 0.4}, "W": {"Vzz_1e21_V_per_m2": 24.2, "asymmetry": 0.0}, "O1": {"Vzz_1e21_V_per_m2": 4.26, "asymmetry": 0.0, "Vzz_axis": "along c (towards a neighbouring W)", "isotope": "17O", "quadrupole_coupling_size_MHz": 2.64, "highest_NQR_line_MHz": 0.792}, "O2": {"Vzz_1e21_V_per_m2": 2.24, "asymmetry": 0.93, "Vzz_axis": "along c", "isotope": "17O", "quadrupole_coupling_size_MHz": 1.39, "highest_NQR_line_MHz": 0.371}}}, "ground_state": {"method": "r²SCAN", "program": "dft", "energy_above_hull_meV_per_atom": 11, "magnetic_order": "none"}, "notes_on_the_results": {"notes": ["By Löwdin's projections, O1's p orbital along the axis of Vzz holds 1.58 electrons, and the two across it 1.68 each on average; O2's p orbital along the axis of Vzz holds 1.60 electrons, and the two across it 1.65 each on average. These counts move charge from anions to cations, so they compare only between sites with like neighbours, and to about 0.03 electron. In our tests an imbalance of under 0.2 electron followed the gradient poorly.", "Where the asymmetry is near 1, Vzz's sign and axis say little."]}, "run_times": {"this_property": ["r²SCAN single point with electric field gradients (10 atoms, 320 k-points): 10 s on 4 vCPUs (Intel Xeon).", "r²SCAN single point (10 atoms, 320 k-points): 16 s on 4 vCPUs (Intel Xeon).", "Together these used 1.7 vCPU-minutes."]}}